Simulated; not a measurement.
{"formula": "In2Ge2O7", "space_group": "Fd-3m", "property": "point defect", "of": {"defect": "In vacancy"}, "method": {"name": "HSE06 supercell at one k-point, with the atoms held where r²SCAN left them after a search in PBEsol, and corrected for its size", "program": "VASP 6.6.1, with our DFT code for the band gap and the permittivities, and pydefect 0.10.1 for the correction", "known_error": "This sort of defect wasn't checked systematically, but donors' levels deeper than 0.1 eV were 0.3 eV from measured ones on average, and anion vacancies' 0.5 eV; it binds localised holes less deeply than our study in r²SCAN, by up to 2 eV in the widest gaps."}, "notes": ["At a charge of −1 or above, the vacancy's holes can bond the anions around it in many ways. So further starting structures brought those anions together, or moved one towards the empty site. The most promising new structures, if any, were also relaxed in r²SCAN, and count where it finds them clearly lower. A still lower one isn't ruled out.", "Only the nearest neighbours are listed, so longer bonds may be left out.", "The remaining notes are on the crystal's structure and ground state.", "The gap of an oxide of Zn, Cd, In or tetravalent Sn in r²SCAN is often half the real one."], "caution": "Some of these results are doubtful; see the notes after them.", "values": {"host_band_gap_eV": 3.09, "stable_charges": null, "transition_levels": [{"charges": "+3/+2", "above_valence_band_eV": 0.49, "below_conduction_band_eV": 2.6}, {"charges": "+2/0", "above_valence_band_eV": null, "below_conduction_band_eV": null}, {"charges": "0/-3", "above_valence_band_eV": 1.3, "below_conduction_band_eV": 1.78}]}, "structure": {"origin_choice": 2, "cell": {"a": 9.738}, "sites": [["In", "16c", 0, 0, 0], ["Ge", "16d", 0.5, 0.5, 0.5], ["O", "8a", 0.125, 0.125, 0.125], ["O", "48f", 0.4214, 0.125, 0.125]], "relaxed_in": "r²SCAN", "starting_structure": "a calculated one from the Materials Project"}, "ground_state": {"method": "r²SCAN", "program": "our DFT code", "energy_above_hull_meV_per_atom": 0, "magnetic_order": "none"}, "notes_on_the_results": {"notes": ["Charges from +3 to −3 were calculated, in a supercell of 88 atoms whose images lie 9.7 Å apart. There, at one mean-value k-point, away from Γ, VASP relaxed 36 defect structures with PBEsol, and then, with r²SCAN, the best at each charge that the defect held. A relaxation stops, often at its first step in the second functional, once it is predicted to gain under 4 meV more in the first or 8 meV in the second, and that gain is counted. One that runs out of steps may have up to 50 meV left. The size correction (after Kumagai and Oba) uses a static permittivity of 19.8.", "VASP then ran HSE06 on eight of the defect's structures and on the perfect cell, with the atoms held. Those are the states that were stable in r²SCAN or might become so, and the hybrid hasn't tested any other charge. The valence-band top is the perfect cell's highest level, moved by r²SCAN's step from its k-point to the true top, and the gap of 3.1 eV is HSE06's by our DFT code.", "The study in r²SCAN has these doubts. The closed shell at a charge of +1 came out unstable beside a stable open one, from whose structure it wasn't started. So a lower form or spin of it may have been missed, and its energy and levels aren't settled. With the Fermi level at the valence-band top, Ge on In's site and a distant vacancy of Ge together cost 1.9 eV less, so there this vacancy may turn into such a pair. By this method a hole also traps itself in the perfect crystal, by 0.65 eV, so no more than the rest of its depth binds it to the defect. The hybrid ran only on its structures, so a level beside a charge of +1 isn't settled here either.", "As the Fermi level rises through the gap, the defect's charge seems to go from +3 to +2, then 0, then −3. (+3/+2) lies 0.49 eV above the valence-band top and 2.60 eV below the conduction-band bottom. (+2/0) isn't settled, and came out 1.08 eV above the valence-band top and 2.00 eV below the conduction-band bottom. It takes more than one electron at once (negative U), and there the charge +1 lies 0.28 eV higher. (0/−3) lies 1.30 eV above the valence-band top and 1.78 eV below the conduction-band bottom. It takes more than one electron at once (negative U), and there the charge −1 lies 0.97 eV higher and −2 lies 0.21 eV higher.", "Counting from the valence-band top, the study from r²SCAN's energies, in the same gap, has (+3/+2) at 0.30 eV; (+2/−2) at 1.12 eV; (−2/−3) at 1.49 eV. That study's energy at a charge of −2 isn't plain r²SCAN's, whose self-interaction tends to spread a carrier. The trapped hole's energy is taken from its orbital, as calculated in the same structure without that carrier. Not all of that study's levels are settled.", "At a charge of −3, its 8 nearest O (at first 2.11 to 2.40 Å away) move about 0.15 Å outwards. At a charge of 0, with one unpaired electron and 74% of the atoms' spin on one O, one O atom nearby moves 1.8 Å towards the site, and then has 1 O at 1.37 Å. At a charge of +2, with one unpaired electron and 90% of the atoms' spin on three O, one O atom nearby moves 2.2 Å, into the empty site, and then has 1 O at 1.20 Å, while one other O atom moves 1.1 Å towards the site. At a charge of +3, one O atom nearby moves 2.4 Å, into the empty site, and then has 1 O at 1.27 Å, while one other O atom moves 1.5 Å towards the site.", "At a charge of +2, HSE06 leaves a force of 1.7 eV/Å, net of any in the perfect cell, on an atom, so that state might gain up to some tenths of an eV by relaxing. With self-interaction taken out, the study in r²SCAN traps a hole 1.49 eV from the valence-band top, at a charge of −2. Methods can differ by half an eV or more on such a carrier, even on one structure.", "In the study in r²SCAN, the last hole at a charge of +3 is bound hardly more deeply, if at all, than one that traps itself in the perfect crystal, which gains 0.65 eV with its self-interaction avoided. So it may belong or pass to the host, and that charge may not be stable. HSE06 often makes so wide a gap too narrow, by a few tenths of an eV or, in the widest, by over 2 eV, so levels may lie further from one edge or both than is given, and one just inside the true gap may be missed."]}, "run_times": {"this_property": ["Our DFT code, r²SCAN single point (22 atoms, 4×4×4 k-mesh): 5 s on 4 vCPUs (AMD EPYC 9R45).", "Our DFT code, HSE06 single point with band energies (22 atoms, 4×4×4 k-mesh, bands at 1 k-point): 37 s on 16 vCPUs (AMD EPYC).", "Our DFT code, r²SCAN single point with band energies (22 atoms, 5×5×5 k-mesh, bands at 4 k-points): 7 s on 4 vCPUs (AMD EPYC 9R45).", "Our DFT code, r²SCAN DFPT Γ-point phonons, permittivity and Born charges with their ground state (22 atoms, 4×4×4 k-mesh, further k-points of its own for the field's response): 2.2 min on 4 vCPUs (Intel Xeon).", "pydefect, finite-size charge corrections, 53 runs: 2 to 6 s each on 4 vCPUs (AMD EPYC), summing to 2.2 min.", "Its runs, timed or not, include those on the perfect crystal, and the semilocal search for the defect's structures."]}}